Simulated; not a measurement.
{"formula": "La3AlC", "space_group": "Pm-3m", "property": "Bader charges", "method": {"name": "r²SCAN, with Bader's analysis of the density", "program": "our DFT code", "known_error": "In our tests on over 100 crystals, our DFT code's and VASP's mean charges of an element differed by 0.01 e in the median, and by about 0.3 e at most, in perchlorates, where our DFT code's match a calculation with all the electrons."}, "notes": ["A Bader charge is not an oxidation state: in a salt it's usually smaller, and in an alloy it also counts how the atoms share the space.", "Our own script averages the atoms' charges, and gives any maximum of the density on a bond between two like atoms of a non-metal or metalloid to those atoms.", "Electrons between the atoms, as in an electride, count as an atom's unless the density has a maximum there."], "structure": {"cell": {"a": 5.219}, "sites": [["La", "3c", 0, 0.5, 0.5], ["Al", "1a", 0, 0, 0], ["C", "1b", 0.5, 0.5, 0.5]], "relaxed_in": "r²SCAN", "starting_structure": "a calculated one from the Materials Project"}, "values": {"mean_charges_e": {"La": 1.3, "Al": -1.91, "C": -1.99}, "mean_basin_volumes_Å3": {"La": 26.0, "Al": 46.3, "C": 17.9}}, "ground_state": {"method": "r²SCAN", "program": "our DFT code", "energy_above_hull_meV_per_atom": 37, "magnetic_order": "none"}, "run_times": {"this_property": ["Our DFT code, r²SCAN single point with Bader charges (5 atoms, 686 k-points): 4 s on 4 vCPUs (AMD EPYC)."]}}